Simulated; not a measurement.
{"formula": "K2CuTaSe4", "space_group": "Fddd", "property": "Seebeck coefficient against doping and temperature", "of": {"carriers": "holes"}, "method": {"name": "Boltzmann equation at a constant relaxation time, on r²SCAN's bands with spin–orbit coupling and without rVV10", "program": "The DFT code and BoltzTraP2 26.3.1", "known_error": "In our only tests with gaps over 1 eV in r²SCAN, on three oxides and TiCoSb, whose gaps reach 2.2 eV, it fell short of all 14 measured coefficients, typically by a third. Our checks add no k-points between the lines that a note describes, so a value can occasionally be off by several times what they show, above all where many bands cross near an edge, as in a supercell."}, "notes": ["Each mass is that of one parabolic band with as many holes and the same conductivity or Seebeck coefficient.", "While one sign of carrier conducts, the coefficient depends on how the relaxation time changes with energy, and not on its length. The second set of values has scattering in proportion to the density of states, which in doped crystals missed measurements by more, nearly always falling short, and sometimes had the wrong sign.", "Doping only moves the Fermi level in the static crystal's bands, which is crude at 10²¹ per cm³. Phonon drag and polarons are left out, and whether the crystal can be so doped or so heated isn't calculated.", "The remaining notes are on the crystal's structure and ground state.", "r²SCAN+rVV10 puts Cu's and Ag's filled d levels too high, so such a compound's gap is typically 0.6 to 1.1 eV too narrow, and can close."], "caution": "Some of these results are doubtful; see the notes after them.", "structure": {"origin_choice": 2, "cell": {"a": 5.704, "b": 13.408, "c": 23.821}, "sites": [["K", "16g", 0.125, 0.125, 0.445], ["Cu", "8a", 0.125, 0.125, 0.125], ["Ta", "8b", 0.125, 0.125, 0.625], ["Se", "32h", 0.1192, 0.271, 0.9328]], "relaxed_in": "r²SCAN+rVV10", "starting_structure": "a measured one from the Crystallography Open Database"}, "values": {"net_doping_per_cm3": [1e+18, 1e+19, 1e+20, 1e+21], "seebeck_coefficient_microvolt_per_K": {"300 K": [655, 457, 260, 94], "600 K": [738, 539, 342, 156], "900 K": [781, 583, 385, 192]}, "seebeck_coefficient_with_scattering_by_density_of_states_microvolt_per_K": {"300 K": [626, 428, 229, 52], "600 K": [694, 496, 298, 114], "900 K": [740, 541, 344, 153]}, "seebeck_coefficient_by_axis_microvolt_per_K": {"a": {"300 K": [664, 466, 270, 107], "600 K": [751, 552, 355, 167], "900 K": [791, 592, 394, 199]}, "b": {"300 K": [634, 435, 236, 47], "600 K": [693, 494, 296, 106], "900 K": [738, 540, 342, 151]}, "c": {"300 K": [641, 443, 247, 74], "600 K": [717, 519, 322, 136], "900 K": [780, 581, 384, 201]}}, "conductivity_over_relaxation_time_1e18_per_ohm_m_s": {"300 K": [0.014, 0.14, 1.3, 11], "600 K": [0.011, 0.11, 1.1, 10], "900 K": [0.0096, 0.096, 0.95, 8.8]}, "conductivity_over_relaxation_time_by_axis_1e18_per_ohm_m_s": {"a": {"300 K": [0.028, 0.28, 2.8, 26], "600 K": [0.026, 0.26, 2.6, 25], "900 K": [0.023, 0.23, 2.3, 22]}, "b": {"300 K": [0.012, 0.12, 1.1, 7.0], "600 K": [0.0074, 0.073, 0.71, 5.1], "900 K": [0.005, 0.05, 0.49, 3.9]}, "c": {"300 K": [0.00087, 0.0087, 0.084, 0.64], "600 K": [0.00063, 0.0063, 0.061, 0.5], "900 K": [0.0005, 0.005, 0.049, 0.44]}}, "fermi_level_below_the_valence_band_top_eV": {"300 K": [-0.14, -0.08, -0.02, 0.08], "600 K": [-0.33, -0.21, -0.09, 0.05], "900 K": [-0.55, -0.37, -0.19, 0.01]}, "conductivity_mass_in_electron_masses": {"300 K": [2.1, 2.1, 2.1, 2.5], "600 K": [2.5, 2.5, 2.5, 2.8], "900 K": [2.9, 2.9, 3.0, 3.2]}, "seebeck_mass_in_electron_masses": {"300 K": [3.5, 3.5, 3.4, 3.4], "600 K": [3.3, 3.3, 3.3, 3.2], "900 K": [3.1, 3.1, 3.1, 3.0]}, "highest_power_factor_over_relaxation_time_1e10_W_per_m_K2_s": {"300 K": 11, "600 K": 25, "900 K": 32}, "doping_at_that_power_factor_per_cm3": {"300 K": 4e+20, "600 K": 9e+20, "900 K": 1e+21}, "seebeck_coefficient_at_that_power_factor_microvolt_per_K": {"300 K": 159, "600 K": 165, "900 K": 192}, "gap_of_these_bands_eV": 2.19}, "ground_state": {"method": "r²SCAN+rVV10", "program": "dft", "energy_above_hull_meV_per_atom": 0, "magnetic_order": "none"}, "notes_on_the_results": {"notes": ["The bands have a gap of 2.19 eV, against a gap of 2.23 eV without spin–orbit coupling.", "Within 0.3 eV of their top, the valence bands have maxima at a point near k = (0.47, 0, 0) (2 valleys), at a point near k = (0.51, 0.01, 0.99) (2 valleys, 0.07 eV lower), at a point near k = (0.47, 0.67, 0) (4 valleys, 0.14 eV lower) and at the zone-boundary point k = (0.5, 0.5, 0.5) (2 valleys, 0.21 eV lower). Here k is in the reciprocal axes of the conventional cell. Valleys with a barrier of under 15 meV between them count as one. Where two bands cross, the interpolation can make the crossing look like a valley.", "The sums count the calculated bands' states within 1.2 eV of the band edges, with BoltzTraP2's limit on the Fermi function's argument (fd._FD_XMAX) set to 60. For the second set, our script finds the mean squared velocity at each energy in bins of 0.005 meV, on up to eight randomly shifted k-meshes.", "BoltzTraP2 interpolated the bands from 482 k-points that symmetry leaves distinct, and misses further points near the edges by about 1 meV. The crystal's lattice planes lie up to 11.9 Å apart, so each k-point near a band edge was put on a line of 16 across the zone, at right angles to those planes. As a check, the sums were repeated with lines of half as many, and with a Fourier series that is smoother from one line to the next, each time with other random shifts. That changes the given tables of Seebeck coefficients and conductivities by 1% or less, with a coefficient's size taken as at least 86 μV/K and at most 500.", "The values without an axis are for grains of all orientations side by side. It can conduct under 5% as well along c as it does at best, so the coefficient there is of little use.", "The highest power factor is sought among the dopings of 10¹⁷ to 10²¹ per cm³ that give the coefficient the carriers' own sign, and leave the Fermi level within 0.5 eV of the gap. At 900 K it is still rising at one of those limits."]}, "run_times": {"this_property": ["r²SCAN single point, 2 runs (16 atoms): 18 s (20 k-points) and 41 s (120 k-points) on 4 vCPUs (AMD EPYC).", "r²SCAN single point with band energies (16 atoms, 20 k-points, bands at 64 k-points): 24 s on 16 vCPUs (AMD EPYC).", "r²SCAN single point with band energies (16 atoms, 20 k-points, bands at 24 k-points): 29 s on 4 vCPUs (AMD EPYC).", "r²SCAN+SOC single point with band energies, 2 runs (16 atoms, 20 k-points): 19 s (bands at 32 k-points) and 2.4 min (bands at 111 k-points) on 16 vCPUs.", "r²SCAN+SOC single point with band energies, 3 runs (16 atoms, 20 k-points): from 1.7 min to 5.3 min (both of those: bands at 128 k-points) on 16 vCPUs (Intel Xeon), summing to 9.8 min.", "BoltzTraP2, band interpolation and Boltzmann transport, 3 runs (16 atoms, 18 bands): from 9 s (268 irreducible k-points) to 18 s (482 irreducible k-points) on 4 vCPUs (AMD EPYC), summing to 40 s.", "BoltzTraP2, band interpolation and search for valleys (16 atoms, 18 bands, 103 irreducible k-points): 2 s on 4 vCPUs (Intel Xeon).", "Together these used 3.6 vCPU-hours."]}}